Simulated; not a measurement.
{"formula": "Ti3Te5", "space_group": "P-1", "property": "electric field gradients and quadrupole couplings", "method": {"name": "r²SCAN+rVV10", "program": "dft", "known_error": "In our tests on 74 crystals, none a known magnet or with a U, 83 quadrupole couplings lay typically 10% from the measured ones, but small ones can be far off, and in four salts with nearly degenerate d orbitals Fe's Mössbauer splittings were mostly 1.6 to 3 times too large."}, "notes": ["The gradients are for atoms at rest. Vzz is the tensor's principal value of largest size. A coupling is the size of eQVzz/h, for the isotope's tabulated quadrupole moment Q (Stone, IAEA, INDC(NDS)-0833, 2021). A site's number counts its element's sites in the structure's order.", "Spin–orbit coupling is left out, which can move the gradients at and beside Te. In our tests it moved some heavy elements' by next to nothing, and Bi's in Bi₂Se₃ by over half.", "The gradients are those of the magnetic state, whose order, uneven filling of the orbitals or slight distortion can give a site a gradient or an asymmetry that the structure's symmetry forbids. Where it makes a site's atoms differ, the largest is given. An NQR line leaves out the hyperfine field of that order, which would split it.", "The remaining notes are on the crystal's structure and ground state.", "r²SCAN+rVV10 can give a metal moments that are too large, or that the real one lacks, and can choose the wrong order."], "caution": "Some of these results are doubtful; see the notes after them.", "values": {"sites": {"Ti1": {"Vzz_1e21_V_per_m2": -3.76, "asymmetry": 0.16, "Vzz_axis": "at 54° to its shortest bond (to Te)", "isotope": "49Ti", "quadrupole_coupling_size_MHz": 22.5, "highest_NQR_line_MHz": 4.8}, "Ti2": {"Vzz_1e21_V_per_m2": -2.27, "asymmetry": 0.65, "Vzz_axis": "at 39° to its shortest bond (to Te)", "isotope": "49Ti", "quadrupole_coupling_size_MHz": 13.6, "highest_NQR_line_MHz": 2.78}, "Ti3": {"Vzz_1e21_V_per_m2": -4.42, "asymmetry": 0.1, "Vzz_axis": "at 61° to its shortest bond (to Te)", "isotope": "49Ti", "quadrupole_coupling_size_MHz": 26.4, "highest_NQR_line_MHz": 5.65}, "Ti4": {"Vzz_1e21_V_per_m2": -2.55, "asymmetry": 0.23, "Vzz_axis": "at 58° to its shortest bond (to Te)", "isotope": "49Ti", "quadrupole_coupling_size_MHz": 15.2, "highest_NQR_line_MHz": 3.24}, "Te1": {"Vzz_1e21_V_per_m2": 3.2, "asymmetry": 0.88}, "Te2": {"Vzz_1e21_V_per_m2": -5.02, "asymmetry": 0.24}, "Te3": {"Vzz_1e21_V_per_m2": 3.13, "asymmetry": 0.7}, "Te4": {"Vzz_1e21_V_per_m2": 2.44, "asymmetry": 0.87}, "Te5": {"Vzz_1e21_V_per_m2": -5.72, "asymmetry": 0.24}}}, "structure": {"cell": {"a": 6.723, "b": 7.473, "c": 9.247, "alpha": 105.55, "beta": 111.11, "gamma": 90.36}, "sites": [["Ti", "1a", 0, 0, 0], ["Ti", "1e", 0.5, 0.5, 0], ["Ti", "2i", 0.0977, 0.7169, 0.2001], ["Ti", "2i", 0.3137, 0.1038, 0.6021], ["Te", "2i", 0.0204, 0.9329, 0.6958], ["Te", "2i", 0.1804, 0.4494, 0.6984], ["Te", "2i", 0.2217, 0.3536, 0.1123], ["Te", "2i", 0.3883, 0.8586, 0.0921], ["Te", "2i", 0.4137, 0.7433, 0.5018]], "relaxed_in": "r²SCAN+rVV10", "starting_structure": "a guess, made by putting other elements into another crystal's structure, and relaxing or resizing it with learned potentials"}, "ground_state": {"method": "r²SCAN+rVV10", "program": "dft", "energy_above_hull_meV_per_atom": 9, "magnetic_order": "ferromagnetic"}, "notes_on_the_results": {"notes": ["At Te1, Te2, Te3, Te4 and Te5, a coarser mesh of k-points may change the gradient by up to a quarter, or by 0.04 × 10²¹ V/m² where it is small.", "Where the asymmetry is near 1, Vzz's sign and axis say little."]}, "run_times": {"this_property": ["r²SCAN+rVV10 single point with electric field gradients, 2 runs (16 atoms, spin-polarised): 3.0 min (240 k-points) and 7.6 min (490 k-points) on 16 vCPUs (AMD EPYC)."]}}